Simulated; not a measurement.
{"material": "amorphous Si₃N₄", "defect": "N vacancy", "method": "These results are calculated by density functional theory, in the hybrid HSE06 unless a key names another functional. The film is modelled by 6 periodic cells, with no surface, which were chosen from 32 for a low energy, a wide gap and few dangling bonds. First learned NEP potentials quenched them from the melt at about 20 K/ps and a chosen density, with springs against gas molecules, and the learned PET-MAD-S 1.6 annealed those. r²SCAN then aged each by keeping whichever of over 100 local disturbances lowered it, and r²SCAN+rVV10 relaxed it to zero stress. Plain r²SCAN then relaxed its atoms once more. Each site is a random N atom of a cell. The film only relaxes about the defect, and isn't melted or annealed with it. The search can move the defect by a bond or more, and to another place at each charge. Our plane-wave PAW DFT code relaxed each charge at fixed volume and spin, first in r²SCAN (500 eV) from distorted starts and from the neighbouring charges' structures, and then in HSE06 (450 eV) from the best of those, and at some sites also from the bond that two holes make in the cell with nothing added, at Γ. Spin–orbit coupling and zero-point motion are left out. Charged cells have Kumagai and Oba's correction, and vertical levels that of Gake et al., both in our own code, with the film's dielectric constants from perturbation theory in r²SCAN, at Γ in one to three of its cells. A carrier that is trapped away from the defect gets a point charge of its own, even in a neutral cell. Where such a neutral has one pair and no spin, the defect's point charge is shifted by the dipole of the ions' moves. With a distant carrier the correction is rough, and can be off by more than the error stated below.", "known_error": "In our tests, mostly on vacancies, H and main-group guests in oxides and nitrides, a site's thermodynamic level in HSE06 moved by 0.05 eV in VASP at the same structures (root mean square), by 0.2 in a cell four times as large, and by 0.2 with 60% more starts, which moved a mean of six sites by 0.1. Most hardly moved, and a few by 1 eV or more. Those starts moved HSE06's vertical levels by 0.4 eV, and formation energies in both HSE06 and r²SCAN by 0.2, apart from two sites in Si₃N₄. Where we compared them, HSE06's gaps of such cells lay from about 1.5 eV under measured ones (SiO₂ and AlN) to about 1 over (Nb₂O₅), so whether a level near an edge is in a real film's gap isn't settled.", "check_against_measurements": "We found no measured level of an identified defect in an amorphous nitride. In HSE06, eleven vertical levels in amorphous oxides were 0.9 eV from measured absorption, photoemission and detrapping energies (root mean square), which misses our bar of 0.6, though an absorption also has the attraction that these leave out. The error in a change was 1.2 eV, against 2.1 for predicting none. HSE06's thermodynamic levels in two silicate glasses failed against redox potentials in melts: under 80% of pairs were in order, and changes were worse than predicting none. A melt compensates each charge and these cells don't, and the errors follow the defect's charge, by about 1 eV for each unit.", "warnings": ["Some of these results are doubtful; see the notes after them."], "definitions": "A level is the Fermi level at which two relaxed charges are equal in energy, whatever barrier lies between them. A vertical level keeps the atoms of its first charge, and has no attraction between electron and hole. Each method's edges are its own highest filled and lowest empty levels of the same cell with nothing added. They can be tail states, and they and the film's own traps can lie on the miscoordinated atoms that a fast quench leaves. U is the level at which a charge gains an electron less that at which it loses one. It is given only at sites where every carrier is on or beside the defect, so its mean needn't be the difference of the mean levels. A carrier counts as spread if under about half of it lies in a sphere of 15 atoms' volume. So small a cell can't hold a shallow, hydrogen-like state. A state with no unpaired electron is spin-restricted. Each method has its own state of each charge, which is the lowest that it found before any correction, except that one with a spread carrier has to be 0.7 eV lower to count, and one with a carrier trapped elsewhere 0.5 eV. Charges that weren't tried can be lower, as the film itself can trap further carriers. A bond is any contact within 0.45 Å of the covalent radii's sum that no third atom bridges at over 80°. But two cations, or two anions, that have two N or O neighbours in common count as bonded only if they share a filled orbital near the gap. Formation energies have the Fermi level at the method's own valence edge, and exchange atoms with N₂ molecules. They leave out what the glass itself gained, where undoing the defect shows a gain. That as first relaxed is of the vacancy where it was made, with no search. An atom's spin or share is that in its Voronoi cell. Where a state lists contacts between the film's cations, two that have an N or O neighbour in common appear only if they share a filled orbital near the gap. A real bond can be missing from that list.", "charges_tried": ["+3", "+2", "+1", "0", "−1"], "site": "11 of 12", "place_angstrom": [10.47, 2.83, 3.38], "bonds_of_the_N_that_was_there_in_r2scan": "Si at 1.82, Si at 1.88, Si at 1.89, Si at 2.23 Å", "the_host_cells_atoms_by_number_of_bonds_in_r2scan": {"N": {"3": 62, "4": 2}, "Si": {"4": 46, "5": 2}}, "structure_before_relaxing_made_from_the_r2scan_host": {"lattice_angstrom": [[10.525, -0.231, 0.111], [-0.231, 10.888, -0.115], [0.111, -0.115, 10.634]], "positions_angstrom": {"N1": [6.14, 2.13, 5.63], "N2": [4.15, 8.65, 9.41], "N3": [0.0, 9.87, 6.11], "N4": [9.1, 1.1, 1.69], "N5": [2.66, 4.14, 2.03], "N6": [0.7, 3.73, 5.88], "N7": [0.6, 5.98, 2.21], "N8": [2.1, 9.37, 7.78], "N9": [10.3, 8.04, 4.06], "N10": [5.44, 8.87, 4.57], "N11": [0.12, 5.37, 7.87], "N12": [2.52, 6.54, 8.42], "N13": [10.25, 6.74, 10.46], "N14": [2.95, 8.1, 3.12], "N15": [2.86, 10.4, 5.28], "N16": [4.92, 2.4, 8.09], "N17": [0.61, 7.28, 6.35], "N18": [9.26, -0.08, 9.71], "N19": [9.66, 2.34, 9.97], "N20": [4.09, 3.38, 10.2], "N21": [3.01, 10.22, 1.38], "N22": [3.93, 6.18, 0.25], "N23": [1.98, 7.76, 0.43], "N24": [7.97, 9.68, 3.12], "N25": [8.22, 8.2, 5.68], "N26": [0.35, 0.19, 3.72], "N27": [6.12, 10.61, 1.55], "N28": [1.26, 1.12, 6.49], "N29": [5.15, 4.62, 6.05], "N30": [7.03, 5.16, 3.85], "N31": [1.1, 1.26, 0.99], "N32": [8.49, 5.02, 9.68], "N33": [3.44, 2.35, 5.84], "N34": [2.41, 1.85, 3.49], "N35": [1.78, 5.57, 4.56], "N36": [8.13, 8.81, 0.47], "N37": [6.83, 9.54, 8.66], "N38": [6.42, 5.4, 0.99], "N39": [5.69, 7.95, 1.97], "N40": [5.95, 7.3, 7.39], "N41": [8.55, 3.98, 1.61], "N42": [3.24, 7.78, 5.89], "N43": [8.38, 3.35, 5.62], "N44": [6.32, 7.19, 10.03], "N45": [8.67, 6.76, 2.26], "N46": [4.72, 10.14, 7.23], "N47": [7.15, 2.58, 10.06], "N48": [4.84, 0.74, 3.73], "N49": [4.03, 1.66, 1.36], "N50": [7.44, 1.88, 3.26], "N51": [3.21, 0.65, 9.47], "N52": [7.64, 5.71, 6.67], "N53": [7.04, 10.66, 5.75], "N54": [5.97, 4.81, 8.76], "N55": [2.23, 3.36, 8.13], "N56": [9.67, 5.49, 4.77], "N57": [7.55, 1.21, 7.78], "N58": [4.93, 3.42, 3.47], "N59": [4.44, 6.27, 3.86], "N60": [1.66, 4.91, 10.36], "N61": [8.75, 7.65, 8.43], "N62": [0.15, 9.09, 1.59], "N63": [9.34, 1.27, 5.51], "Si64": [6.0, 5.54, 7.22], "Si65": [1.6, 10.38, 6.49], "Si66": [8.34, 9.19, 9.41], "Si67": [9.95, 9.41, 3.14], "Si68": [3.11, 4.68, 0.42], "Si69": [2.07, 8.8, 1.75], "Si70": [3.39, 1.04, 4.69], "Si71": [2.76, 0.76, 0.57], "Si72": [5.68, 3.25, 9.38], "Si73": [6.94, 5.61, 9.91], "Si74": [6.44, 10.62, 7.35], "Si75": [1.4, 4.75, 3.05], "Si76": [4.68, 0.23, 2.08], "Si77": [8.56, 3.54, 10.53], "Si78": [7.62, 5.35, 2.2], "Si79": [7.73, 0.42, 2.46], "Si80": [8.31, 1.43, 9.26], "Si81": [0.03, 0.45, 5.46], "Si82": [3.52, 10.02, 8.53], "Si83": [10.05, 1.04, 0.24], "Si84": [0.92, 6.4, 0.55], "Si85": [4.72, 7.88, 3.34], "Si86": [3.43, 2.38, 8.95], "Si87": [5.4, 6.75, 0.8], "Si88": [5.9, 2.08, 3.99], "Si89": [7.67, 7.37, 7.05], "Si90": [4.92, 2.91, 6.47], "Si91": [7.75, 1.63, 6.09], "Si92": [7.14, 9.31, 4.81], "Si93": [3.21, 7.25, 9.87], "Si94": [9.61, 6.15, 8.97], "Si95": [9.91, 2.84, 5.18], "Si96": [3.59, 2.8, 2.58], "Si97": [9.41, 7.81, 1.01], "Si98": [4.15, 9.3, 5.74], "Si99": [8.1, 4.95, 5.23], "Si100": [0.47, 5.53, 5.91], "Si101": [5.34, 4.91, 4.3], "Si102": [8.87, 2.61, 2.54], "Si103": [2.08, 7.7, 7.17], "Si104": [0.91, 1.52, 2.78], "Si105": [9.96, 6.51, 3.39], "Si106": [2.89, 6.87, 4.43], "Si107": [6.92, 9.07, 1.65], "Si108": [1.61, 4.97, 8.63], "Si109": [10.02, 8.13, 5.72], "Si110": [5.72, 8.21, 8.82], "Si111": [1.89, 2.71, 6.55]}}, "gap_in_hse06_ev": 4.1, "gap_in_r2scan_ev": 3.12, "levels": [{"charges": "+3/+2", "above_valence_edge_in_hse06_ev": -0.75, "below_conduction_edge_in_hse06_ev": 4.86, "above_valence_edge_in_r2scan_ev": -1.54, "notes_on_hse06": ["Here it lies below the valence edge, so charge +3 is at best metastable.", "Here a carrier lies mainly on the film's atoms beyond the defect's first neighbours at charge +3 and +2, in a trap that the film has anyway or that the defect made, or the defect has moved."]}, {"charges": "+2/+1", "above_valence_edge_in_hse06_ev": 0.12, "below_conduction_edge_in_hse06_ev": 3.99, "above_valence_edge_in_r2scan_ev": -0.44, "notes_on_hse06": ["Here a carrier lies mainly on the film's atoms beyond the defect's first neighbours at charge +2, in a trap that the film has anyway or that the defect made, or the defect has moved."]}, {"charges": "+1/0", "above_valence_edge_in_hse06_ev": 2.69, "below_conduction_edge_in_hse06_ev": 1.42, "above_valence_edge_in_r2scan_ev": 1.88}, {"charges": "0/−1", "above_valence_edge_in_hse06_ev": 2.4, "below_conduction_edge_in_hse06_ev": 1.71, "above_valence_edge_in_r2scan_ev": 1.83}, {"charges": "+1/−1", "above_valence_edge_in_hse06_ev": 2.54, "below_conduction_edge_in_hse06_ev": 1.56, "above_valence_edge_in_r2scan_ev": 1.86}], "vertical_levels": [{"from_charge": "+1", "to_charge": "0", "above_valence_edge_in_hse06_ev": 3.72, "below_conduction_edge_in_hse06_ev": 0.38}, {"from_charge": "0", "to_charge": "+1", "above_valence_edge_in_hse06_ev": 0.6, "below_conduction_edge_in_hse06_ev": 3.5}, {"from_charge": "0", "to_charge": "−1", "above_valence_edge_in_hse06_ev": 3.73, "below_conduction_edge_in_hse06_ev": 0.38}], "u_by_charge_in_hse06_ev": {"0": -0.29}, "neutral_formation_energy_as_first_relaxed_in_hse06_ev": 4.19, "neutral_formation_energy_as_first_relaxed_in_r2scan_ev": 4.27, "gained_by_the_glass_itself_in_hse06_ev": 0.39, "gained_by_the_glass_itself_in_r2scan_ev": 0.34, "states_in_hse06": [{"charge": "+3", "unpaired_electrons": 0, "carriers": "some trapped elsewhere in the film", "formation_energy_in_hse06_ev": 0.91, "formation_energy_in_r2scan_ev": 3.05, "correction_included_in_hse06_ev": 1.38, "N_atoms_that_moved_over_1.2_angstrom_and_may_have_moved_the_defect": 2, "new_bonds_between_anions": ["N22–N23 at 1.56 Å"], "shortest_new_or_shortened_unbridged_contacts_between_the_films_cations": ["Si79–Si88 at 2.40 Å"], "trapped_pairs": [{"what": "two holes, in a new bond", "mainly_on": [{"atom": "N22", "from_where_the_vacancy_was_made_angstrom": 5.7, "bonds": "N at 1.56, Si at 1.82, Si at 1.82, Si at 1.94 Å"}, {"atom": "N23", "from_where_the_vacancy_was_made_angstrom": 5.6, "bonds": "N at 1.56, Si at 1.76, Si at 1.85, Si at 1.89 Å"}]}], "other_minima": [{"uncorrected_energy_over_this_in_hse06_ev": 1.52, "unpaired_electrons": 0, "carriers": "on or beside the defect"}], "unpaired_electrons_tried_in_either_method": [0], "starts": {"HSE06": 2, "r²SCAN": 12}, "largest_force_ev_per_angstrom": 0.03, "relaxed_positions_of_atoms_that_moved_over_0.15_angstrom": {"N1": [6.35, 2.13, 5.61], "N4": [8.94, 1.4, 2.0], "N13": [10.43, 6.78, 10.45], "N18": [9.11, -0.06, 9.94], "N22": [3.61, 6.44, 0.47], "N23": [2.35, 7.35, 0.61], "N30": [6.94, 5.44, 3.77], "N38": [6.29, 5.48, 0.98], "N41": [8.46, 4.1, 1.62], "N43": [8.52, 3.47, 4.32], "N44": [6.13, 7.17, 10.0], "N50": [10.77, 2.93, 3.3], "N52": [7.7, 5.5, 6.57], "N53": [7.09, 10.47, 5.88], "N56": [9.7, 5.67, 4.82], "N57": [7.51, 1.09, 7.88], "N58": [5.09, 3.32, 3.44], "N62": [0.3, 9.03, 1.57], "N63": [9.26, 1.44, 5.58], "Si74": [6.4, 10.5, 7.46], "Si78": [7.56, 5.5, 2.15], "Si79": [7.59, 0.59, 2.69], "Si83": [9.9, 1.11, 0.44], "Si84": [0.9, 6.22, 0.59], "Si87": [5.34, 6.88, 0.85], "Si88": [6.02, 1.9, 3.95], "Si89": [7.76, 7.21, 7.02], "Si91": [7.69, 1.24, 6.19], "Si93": [3.2, 7.27, 9.64], "Si95": [9.96, 2.89, 5.02], "Si99": [8.12, 5.05, 4.96], "Si102": [9.05, 3.02, 2.72]}}, {"charge": "+2", "unpaired_electrons": 1, "carriers": "some trapped elsewhere in the film", "lowest_of_the_charges_tried_at_fermi_levels": "below 0.12 eV", "formation_energy_in_hse06_ev": 0.15, "formation_energy_in_r2scan_ev": 1.52, "correction_included_in_hse06_ev": 0.58, "N_atoms_that_moved_over_1.2_angstrom_and_may_have_moved_the_defect": 2, "shortest_new_or_shortened_unbridged_contacts_between_the_films_cations": ["Si79–Si88 at 2.40 Å"], "atoms_with_most_spin": [{"atom": "N11", "spin": 0.71, "from_where_the_vacancy_was_made_angstrom": 5.3, "bonds": "Si at 1.78, Si at 1.79, Si at 2.20 Å"}, {"atom": "N17", "spin": 0.19, "from_where_the_vacancy_was_made_angstrom": 5.3, "bonds": "Si at 1.75, Si at 1.78, Si at 1.79 Å"}], "other_minima": [{"uncorrected_energy_over_this_in_hse06_ev": 0.16, "unpaired_electrons": 1}], "unpaired_electrons_tried_in_either_method": [1], "starts": {"HSE06": 4, "r²SCAN": 27}, "largest_force_ev_per_angstrom": 0.03, "relaxed_positions_of_atoms_that_moved_over_0.15_angstrom": {"N1": [6.35, 2.15, 5.61], "N4": [8.93, 1.39, 2.0], "N18": [9.11, -0.06, 9.93], "N26": [0.26, 0.31, 3.79], "N30": [6.95, 5.43, 3.75], "N40": [6.03, 7.18, 7.34], "N41": [8.56, 4.12, 1.6], "N43": [8.53, 3.46, 4.31], "N50": [10.78, 2.95, 3.3], "N52": [7.7, 5.5, 6.54], "N53": [7.06, 10.48, 5.87], "N56": [9.71, 5.68, 4.77], "N57": [7.49, 1.08, 7.89], "N58": [5.08, 3.33, 3.44], "N63": [9.26, 1.46, 5.64], "Si74": [6.37, 10.49, 7.45], "Si78": [7.63, 5.5, 2.14], "Si79": [7.56, 0.6, 2.69], "Si83": [9.9, 1.09, 0.45], "Si88": [6.01, 1.92, 3.95], "Si89": [7.73, 7.21, 7.01], "Si91": [7.67, 1.24, 6.2], "Si95": [9.96, 2.89, 5.02], "Si99": [8.12, 5.05, 4.93], "Si100": [0.51, 5.58, 5.75], "Si102": [9.07, 3.01, 2.71]}}, {"charge": "+1", "unpaired_electrons": 0, "carriers": "on or beside the defect", "lowest_of_the_charges_tried_at_fermi_levels": "above 0.12 eV and below 2.54 eV", "formation_energy_in_hse06_ev": 0.27, "formation_energy_in_r2scan_ev": 1.08, "correction_included_in_hse06_ev": 0.16, "N_atoms_that_moved_over_1.2_angstrom_and_may_have_moved_the_defect": 2, "shortest_new_or_shortened_unbridged_contacts_between_the_films_cations": ["Si79–Si88 at 2.40 Å"], "unpaired_electrons_tried_in_either_method": [0, 2], "starts": {"HSE06": 1, "r²SCAN": 31}, "largest_force_ev_per_angstrom": 0.033, "relaxed_positions_of_atoms_that_moved_over_0.15_angstrom": {"N1": [6.35, 2.16, 5.6], "N4": [8.93, 1.39, 1.99], "N18": [9.11, -0.08, 9.93], "N26": [0.25, 0.32, 3.76], "N30": [6.95, 5.43, 3.75], "N40": [6.03, 7.18, 7.33], "N43": [8.53, 3.48, 4.3], "N50": [10.78, 2.95, 3.29], "N52": [7.7, 5.5, 6.54], "N53": [7.06, 10.49, 5.85], "N56": [9.71, 5.69, 4.81], "N57": [7.5, 1.07, 7.88], "N58": [5.08, 3.34, 3.44], "N63": [9.26, 1.47, 5.61], "Si74": [6.38, 10.49, 7.45], "Si78": [7.63, 5.49, 2.14], "Si79": [7.56, 0.6, 2.68], "Si83": [9.9, 1.08, 0.44], "Si88": [6.01, 1.92, 3.95], "Si89": [7.74, 7.21, 7.01], "Si91": [7.68, 1.25, 6.19], "Si95": [9.98, 2.91, 5.01], "Si99": [8.13, 5.06, 4.94], "Si102": [9.07, 3.01, 2.71]}}, {"charge": "0", "unpaired_electrons": 1, "carriers": "on or beside the defect", "formation_energy_in_hse06_ev": 2.96, "formation_energy_in_r2scan_ev": 2.97, "N_atoms_that_moved_over_1.2_angstrom_and_may_have_moved_the_defect": 2, "shortest_new_or_shortened_unbridged_contacts_between_the_films_cations": ["Si79–Si88 at 2.39 Å"], "atoms_with_most_spin": [{"atom": "Si95", "spin": 0.55, "from_where_the_vacancy_was_made_angstrom": 2.6, "bonds": "N at 1.69, N at 1.69, N at 1.74 Å"}], "other_minima": [{"uncorrected_energy_over_this_in_hse06_ev": 1.61, "unpaired_electrons": 1}], "unpaired_electrons_tried_in_either_method": [1], "starts": {"HSE06": 2, "r²SCAN": 30}, "largest_force_ev_per_angstrom": 0.037, "relaxed_positions_of_atoms_that_moved_over_0.15_angstrom": {"N1": [6.34, 2.13, 5.63], "N4": [8.97, 1.39, 2.02], "N5": [2.85, 4.2, 2.05], "N18": [9.09, -0.08, 9.95], "N19": [9.57, 2.31, 10.09], "N26": [0.23, 0.39, 3.76], "N30": [6.97, 5.41, 3.78], "N37": [6.77, 9.42, 8.75], "N43": [8.6, 3.43, 4.37], "N50": [10.91, 3.05, 2.98], "N52": [7.68, 5.54, 6.54], "N53": [6.99, 10.45, 5.92], "N56": [9.71, 5.73, 4.81], "N57": [7.39, 1.04, 7.97], "N58": [5.11, 3.33, 3.45], "N63": [9.19, 1.38, 5.84], "Si74": [6.32, 10.44, 7.51], "Si79": [7.58, 0.62, 2.69], "Si80": [8.2, 1.39, 9.42], "Si81": [-0.05, 0.58, 5.49], "Si83": [9.91, 1.08, 0.47], "Si88": [6.03, 1.92, 3.97], "Si89": [7.74, 7.23, 7.02], "Si91": [7.59, 1.19, 6.29], "Si95": [9.55, 3.04, 5.78], "Si99": [8.16, 5.03, 4.95], "Si102": [9.21, 3.03, 2.8], "Si105": [10.07, 6.61, 3.38]}}, {"charge": "−1", "unpaired_electrons": 0, "carriers": "on or beside the defect", "lowest_of_the_charges_tried_at_fermi_levels": "above 2.54 eV", "formation_energy_in_hse06_ev": 5.36, "formation_energy_in_r2scan_ev": 4.79, "correction_included_in_hse06_ev": 0.25, "N_atoms_that_moved_over_1.2_angstrom_and_may_have_moved_the_defect": 1, "shortest_new_or_shortened_unbridged_contacts_between_the_films_cations": ["Si95–Si102 at 2.36 Å", "Si79–Si88 at 2.42 Å"], "unpaired_electrons_tried_in_either_method": [0], "starts": {"HSE06": 1, "r²SCAN": 40}, "largest_force_ev_per_angstrom": 0.013, "relaxed_positions_of_atoms_that_moved_over_0.15_angstrom": {"N4": [9.04, 1.31, 1.97], "N5": [2.92, 4.23, 2.02], "N6": [0.58, 3.68, 5.74], "N18": [9.13, -0.05, 9.91], "N34": [2.54, 1.82, 3.41], "N43": [8.25, 3.38, 5.96], "N50": [11.05, 3.0, 2.78], "N58": [5.1, 3.31, 3.43], "N63": [9.21, 1.26, 5.42], "Si75": [1.5, 4.67, 2.95], "Si79": [7.64, 0.61, 2.7], "Si83": [9.94, 1.07, 0.42], "Si88": [5.98, 1.87, 3.94], "Si95": [9.61, 2.91, 5.11], "Si102": [9.33, 2.92, 2.77], "Si104": [1.06, 1.56, 2.68]}}], "notes_on_the_results": {"warnings": ["In Si₃N₄, in both HSE06 and r²SCAN, a longer search lowered a few sites of defects in place of N by 2 eV or more, as the network rebonded about them, so these formation energies are the least settled."]}}